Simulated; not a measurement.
{"formula": "Li8NpSe6", "space_group": "R-3", "property": "magnetic ground state among collinear orders", "method": {"name": "r²SCAN", "program": "dft", "known_error": "On compounds of Ce, Yb and the actinides in our tests, it told rightly whether a magnet has a net moment or is an antiferromagnet in 29 of 41, and gave moments to 30 of 43 that have no magnetic order."}, "notes": ["The moments are spins alone, and a site's is that within a sphere whose radius is about 0.4 of its atom's shortest bond.", "The values with spin–orbit coupling rest on a further run, with no atom moved and the spins started along c. All the others leave it out. A small change in an actinide's spin doesn't show that the coupling matters little.", "A partly filled 5f shell has several states in r²SCAN, and a calculation can end in one that is up to 0.1 eV per atom above the lowest, with another gap and another ranking of the magnetic orders.", "The moments on neptunium are the spins alone, without the orbital moment, which opposes the spin and is usually as large or larger. The real moments on neptunium, and their order, may be quite different, or they may vanish.", "r²SCAN puts the filled 5f levels of neptunium too high and the empty ones too low, so the real gap may be much wider than r²SCAN's.", "With spin–orbit coupling a gap in r²SCAN is usually too narrow, so it needn't be nearer the real one than the gap without."], "caution": "Some of these results are doubtful; see the notes after them.", "structure": {"cell": {"a": 7.174, "c": 20.128}, "sites": [["Li", "6c", 0, 0, 0.3365], ["Li", "18f", 0.0078, 0.3497, 0.877], ["Np", "3a", 0, 0, 0], ["Se", "18f", 0.0053, 0.3263, 0.0806]], "relaxed_in": "r²SCAN", "starting_structure": "a calculated one from the Alexandria database"}, "values": {"magnetic_order": "antiferromagnetic", "kind_of_order_is_decided_in_this_method": true, "net_moment_μB_per_formula_unit": 0.0, "site_moments_μB": {"Np": [3.05, -3.05]}, "with_spin_orbit": {"sizes_of_spin_moments_μB": {"Np": 2.89}}, "without_it_on_the_same_k_points": {"sizes_of_spin_moments_μB": {"Np": 3.05}}, "list_of_orders": [{"order": "spins opposed in 2/3 of the Np–Np pairs at 7.17 Å and 1/3 at 7.88 Å", "energy_meV_per_magnetic_atom": -0.8}, {"order": "the ground state's order (spins opposed in 2/3 of the Np–Np pairs at 7.17 Å and 2/3 at 7.88 Å)", "energy_meV_per_magnetic_atom": -0.8}, {"order": "spins opposed in none of the Np–Np pairs at 7.17 Å and all at 7.88 Å", "energy_meV_per_magnetic_atom": -0.3}, {"order": "parallel spins", "energy_meV_per_magnetic_atom": 0}]}, "ground_state": {"method": "r²SCAN", "program": "dft", "energy_above_hull_meV_per_atom": 3}, "notes_on_the_results": {"notes": ["By their coarse meshes of k-points, the list's energies can be several meV off.", "Spins are opposed in 2/3 of the Np–Np pairs at 7.17 Å and in 2/3 at 7.88 Å. The spins form alternating (012) layers, 5.3 Å apart. With its spins parallel, the net moment is 3.00 μB per formula unit, which counts the spin outside the spheres too. The spins lie 7.2 Å or more apart and hardly couple, so they would be paramagnetic at all but the lowest temperatures.", "This is the lowest state found from four collinear starts. The list's distances and energies, per Np, are from rougher runs with fewer k-points, on the structure relaxed from parallel spins. With the full k-points, and relaxed only where that promised a gain, this state lies 0.7 meV per Np below parallel spins. Relaxing this order promised next to no gain, so its structure is the one to which the parallel start relaxed.", "The ground state's band edges weren't searched for again with spin–orbit coupling, so its gap with that may be too wide."]}}